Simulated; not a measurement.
{"formula": "La2Pd4InGa", "space_group": "P-3m1", "property": "orbital make-up of the electronic states", "method": {"name": "r²SCAN, with Löwdin's projections of the states", "program": "our DFT code", "known_error": "In our tests on 61 crystals, our DFT code and VASP agreed within 0.05 eV on a centre and 1 point on a share nine times in ten, but another choice of orbitals often changes a share by 10 to 60% of itself, and typically moves a centre by 0.1 eV, or by 0.3 for an early metal's d and 0.7 for a metal's p."}, "notes": ["Our DFT code projects the states on free atoms' orbitals, made orthogonal by Löwdin's method, and our own script averages over energy, so counts and shares are approximate.", "A shell's centre is the mean energy of the middle 80% of its filled states, over all its element's atoms, and its marks are the means around their 10% and 90% points. Its count includes its share of the bonds, so a formally empty shell has one too.", "Energies are from the Fermi level, and states are counted down to −12 eV, or −17 for La 5d, In 5s, In 5p, Ga 4s and Ga 4p. A shell may have gaps between its marks, so its centre is a mean and needn't be a level. Weight in a distant band can pull a mark far out, and the centre too.", "Densities of states are of both spins, and are converged to about 5%, except beside narrow peaks and in dips. Those at the Fermi level are averaged over about 0.1 eV, so beside a steep edge they take in its tail.", "The rest of the states lies in shells that aren't named, such as most elements' outer s, or in no orbital, as between the atoms. Most metals' empty p shells aren't projected on, so their neighbours' counts and shares take in part of that weight.", "The d shell of La is wide enough to take in part of the neighbours' states, so its weight in the filled states and at the Fermi level can be too high.", "The f shell of La is empty in the free atom, so its count is mixed in from other states, and its weight in the filled states and at the Fermi level depends much on the projection.", "These states are calculated without spin–orbit coupling, which would split In 5p."], "values": {"filled_shells": {"La 5d": {"electrons_per_atom": 2.0, "centre_eV": -2.51, "lower_mark_eV": -5.6, "upper_mark_eV": -0.4}, "La 4f": {"electrons_per_atom": 0.2, "centre_eV": -2.4, "lower_mark_eV": -4.3, "upper_mark_eV": -0.3}, "Pd 4d": {"electrons_per_atom": 9.3, "centre_eV": -3.27, "lower_mark_eV": -4.4, "upper_mark_eV": -2.2}, "In 5s": {"electrons_per_atom": 1.2, "centre_eV": -6.12, "lower_mark_eV": -7.3, "upper_mark_eV": -1.7}, "In 5p": {"electrons_per_atom": 2.0, "centre_eV": -2.72, "lower_mark_eV": -4.7, "upper_mark_eV": -0.4}, "Ga 4s": {"electrons_per_atom": 1.2, "centre_eV": -6.6, "lower_mark_eV": -7.7, "upper_mark_eV": -1.9}, "Ga 4p": {"electrons_per_atom": 2.1, "centre_eV": -2.65, "lower_mark_eV": -4.7, "upper_mark_eV": -0.4}}, "states_at_the_fermi_level_per_eV_per_atom": 0.48, "mean_states_per_eV_per_atom_in_ranges_from_the_fermi_level": {"−1.5 to 0 eV": 0.46, "−0.3 to 0 eV": 0.43, "0 to 0.3 eV": 0.57, "0 to 1.5 eV": 0.63}, "shares_at_the_fermi_level_percent": {"La 5d": 30, "In 5p": 17, "Pd 4d": 16, "Ga 4p": 16, "La 4f": 4, "In 5s": 1, "Ga 4s": 1, "the rest": 14}, "states_at_the_fermi_level_per_eV_per_atom_of_its_element": {"La 5d": 0.57, "La 4f": 0.075, "Pd 4d": 0.16, "In 5s": 0.044, "In 5p": 0.66, "Ga 4s": 0.039, "Ga 4p": 0.62}}, "structure": {"cell": {"a": 4.558, "c": 9.497}, "sites": [["La", "2d", "1/3", "2/3", 0.2548], ["Pd", "2d", "1/3", "2/3", 0.568], ["Pd", "2d", "1/3", "2/3", 0.9226], ["In", "1a", 0, 0, 0], ["Ga", "1b", 0, 0, 0.5]], "relaxed_in": "r²SCAN", "starting_structure": "a calculated one from the Open Quantum Materials Database"}, "ground_state": {"method": "r²SCAN", "program": "our DFT code", "energy_above_hull_meV_per_atom": 29, "magnetic_order": "none"}, "notes_on_the_results": {"notes": ["Within 1.5 eV of the Fermi level the density of states, per eV and atom and averaged over about 0.1 eV, is highest (0.93) at +0.90 eV. It stays above half of that from −0.03 to +1.13 eV. Within 1.5 eV of the Fermi level it is lowest (0.24) at the upper end of that range."]}, "run_times": {"this_property": ["Our DFT code, r²SCAN single point with density of states (8 atoms, 324 k-points, 2,023-point k-mesh for the density of states): 18 s on 16 vCPUs (AMD EPYC)."]}}